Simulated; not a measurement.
{"formula": "C19H16BrP", "space_group": "P2_1", "property": "Bader charges", "method": {"name": "r²SCAN+rVV10, with Bader's analysis of the density", "program": "our DFT code", "known_error": "In our tests on over 100 crystals, our DFT code's and VASP's mean charges of an element differed by 0.01 e in the median, and by about 0.3 e at most, in perchlorates, where our DFT code's match a calculation with all the electrons."}, "notes": ["Sites are numbered by element in the order of the structure's list, and are given only where an element's atoms differ by 0.05 e or more.", "A Bader charge is not an oxidation state: in a salt it's usually smaller, and in an alloy it also counts how the atoms share the space.", "Our own script averages the atoms' charges, and gives any maximum of the density on a bond between two like atoms of a non-metal or metalloid to those atoms.", "The remaining notes are on the crystal's structure and ground state.", "In a crystal of molecules, the gap in r²SCAN+rVV10 was typically 35 to 45% narrower than by G₀W₀ in our tests."], "values": {"mean_charges_e": {"C": -0.09, "H": 0.01, "P": 1.56, "Br": -0.11}, "charges_of_unlike_sites_e": {"C1": -0.04, "C2": -0.05, "C3": -0.03, "C4": 0.01, "C5": -0.05, "C6": 0.01, "C7": -0.03, "C8": -0.03, "C9": -0.62, "C10": -0.05, "C11": -0.03, "C12": -0.04, "C13": -0.04, "C14": -0.02, "C15": 0.0, "C16": 0.0, "C17": 0.01, "C18": -0.13, "C19": -0.5, "H1": 0.02, "H2": 0.05, "H3": 0.07, "H4": 0.03, "H5": 0.04, "H6": 0.05, "H7": 0.04, "H8": 0.04, "H9": 0.04, "H10": 0.05, "H11": -0.52, "H12": 0.05, "H13": 0.04, "H14": 0.06, "H15": 0.08, "H16": 0.05}, "mean_basin_volumes_Å3": {"C": 10.6, "H": 6.8, "P": 18.6, "Br": 32.7}}, "structure": {"cell": {"a": 10.057, "b": 6.897, "c": 10.754, "beta": 101.16}, "sites": [["C", "2a", 0.0056, 0, 0.323], ["C", "2a", 0.0268, 0.6931, 0.6606], ["C", "2a", 0.0715, 0.3211, 0.4], ["C", "2a", 0.1259, 0.2945, 0.0721], ["C", "2a", 0.1373, 0.9354, 0.3672], ["C", "2a", 0.1726, 0.4955, 0.1297], ["C", "2a", 0.1891, 0.1304, 0.8709], ["C", "2a", 0.1909, 0.2766, 0.9576], ["C", "2a", 0.2045, 0.2577, 0.4443], ["C", "2a", 0.2362, 0.0631, 0.4268], ["C", "2a", 0.2584, 0.5784, 0.0427], ["C", "2a", 0.2654, 0.1534, 0.7751], ["C", "2a", 0.2658, 0.4456, 0.9448], ["C", "2a", 0.3271, 0.7506, 0.0468], ["C", "2a", 0.341, 0.4752, 0.8469], ["C", "2a", 0.3418, 0.3167, 0.7609], ["C", "2a", 0.4006, 0.7891, 0.9507], ["C", "2a", 0.4068, 0.659, 0.8547], ["C", "2a", 0.422, 0.3139, 0.6575], ["H", "2a", 0.0153, 0.2846, 0.0459], ["H", "2a", 0.0444, 0.471, 0.4136], ["H", "2a", 0.0713, 0.3999, 0.7225], ["H", "2a", 0.0872, 0.5903, 0.1367], ["H", "2a", 0.1297, 0.7436, 0.6946], ["H", "2a", 0.1343, -0.0038, 0.8763], ["H", "2a", 0.1578, 0.1775, 0.14], ["H", "2a", 0.1633, 0.7847, 0.3552], ["H", "2a", 0.2321, 0.4809, 0.2257], ["H", "2a", 0.2677, 0.035, 0.7091], ["H", "2a", 0.2565, 0.5679, 0.5525], ["H", "2a", 0.3246, 0.8586, 0.1198], ["H", "2a", 0.3388, 0.0104, 0.4599], ["H", "2a", 0.4415, 0.1641, 0.6333], ["H", "2a", 0.4517, 0.927, 0.9503], ["H", "2a", 0.4793, 0.8823, 0.3142], ["P", "2a", 0.3388, 0.4299, 0.5055], ["Br", "2a", 0.4951, 0.2555, 0.2689]], "relaxed_in": "r²SCAN+rVV10", "starting_structure": "a measured one from the Crystallography Open Database"}, "ground_state": {"method": "r²SCAN+rVV10", "program": "our DFT code", "energy_above_hull_meV_per_atom": 184, "magnetic_order": "none"}, "run_times": {"this_property": ["Our DFT code, r²SCAN+rVV10 single point with Bader charges (74 atoms, 54 k-points): 43 s on 16 vCPUs (AMD EPYC)."]}}